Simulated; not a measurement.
{"formula": "Rb2SrThS4", "space_group": "P2/m", "property": "point defect", "of": {"defect": "Rb vacancy", "site": ["Rb", "1a", 0, 0, 0]}, "method": {"name": "DD-RSH-CAM supercell at one k-point, with the atoms held where r²SCAN+rVV10 left them after a search in PBEsol, and corrected for its size", "program": "VASP 6.6.1, with our DFT code for the band gap and the permittivities, and pydefect 0.10.1 for the correction"}, "notes": ["Charges from +3 to −1 were calculated, in a supercell of 48 atoms whose images lie 11.3 Å apart. There, at one mean-value k-point, away from Γ, VASP relaxed 20 defect structures with PBEsol, and then, with r²SCAN+rVV10, the best at each charge that the defect held. A relaxation stops, often at its first step in the second functional, once it is predicted to gain under 4 meV more in the first or 8 meV in the second, and that gain is counted. One that runs out of steps may have up to 50 meV left. The size correction (after Kumagai and Oba) uses a static permittivity of 7.2 to 12.3 by axis. Of two sites it is on the one that is lowest at a charge of −1, by 0.41 eV in PBEsol. Its other charges were started only there, and on another site its levels may differ.", "Only the nearest neighbours are listed, so longer bonds may be left out.", "The remaining notes are on the crystal's structure and ground state.", "The gap in r²SCAN+rVV10 is typically 20 to 30% too narrow, by our tests."], "caution": "Some of these results are doubtful; see the notes after them.", "structure": {"cell": {"a": 7.405, "b": 4.277, "c": 7.987, "beta": 107.87}, "sites": [["Rb", "1a", 0, 0, 0], ["Rb", "1e", 0.5, 0.5, 0], ["Sr", "1f", 0, 0.5, 0.5], ["Th", "1g", 0.5, 0, 0.5], ["S", "2m", 0.2556, 0, 0.701], ["S", "2n", 0.2831, 0.5, 0.3007]], "relaxed_in": "r²SCAN+rVV10", "starting_structure": "a calculated one from the Alexandria database"}, "values": {"host_band_gap_eV": 4.04, "stable_charges": [1, -1], "further_charges_may_be_stable": true, "transition_levels": [{"charges": "+1/-1", "above_valence_band_eV": 0.72, "below_conduction_band_eV": 3.32}]}, "ground_state": {"method": "r²SCAN+rVV10", "program": "our DFT code", "energy_above_hull_meV_per_atom": 1, "magnetic_order": "none"}, "notes_on_the_results": {"notes": ["VASP then ran DD-RSH-CAM on four of the defect's structures and on the perfect cell, with the atoms held. Those are the states that were stable in r²SCAN or might become so, and the hybrid hasn't tested any other charge. The valence-band top is the perfect cell's highest level, moved by r²SCAN's step from its k-point to the true top, and the gap of 4.0 eV is DD-RSH-CAM's by our DFT code. These values leave out spin–orbit coupling, which hardly changes the ground state's gap. DD-RSH-CAM's share of exact exchange falls from 100% at short range to 24% at long range, which is the inverse of the crystal's electronic permittivity, and is half way between at 0.4 Å. Where a band edge is made of f levels, DD-RSH-CAM's gap can be far too wide. In our tests of CeO₂ and ThO₂, whose f shells are empty, it is 5.0 and 7.3 eV, where HSE06 gives 3.6 and 6.1.", "As the Fermi level rises through the gap, the defect's charge goes from +1 to −1. (+1/−1) lies 0.72 eV above the valence-band top and 3.32 eV below the conduction-band bottom. It takes more than one electron at once (negative U), and there the charge 0 lies 0.15 eV higher.", "Counting from the valence-band top, the study from r²SCAN+rVV10's energies, in HSE06's gap of 3.2 eV, has (0/−1) at 0.48 eV. That puts (0/−1) 2.73 eV below HSE06's conduction-band bottom. That study's energy at a charge of 0 isn't plain r²SCAN's, whose self-interaction tends to spread a carrier. The trapped hole's energy is taken from its orbital, as calculated in the same structure without that carrier.", "At a charge of −1, its 6 nearest S (at first 3.41 to 3.47 Å away) move about 0.05 Å outwards. At a charge of +1, one S atom nearby moves 2.5 Å towards the site, and then has 1 S at 2.08 Å.", "With self-interaction taken out, the study in r²SCAN traps a hole 0.48 eV from the valence-band top, at a charge of 0. Methods can differ by half an eV or more on such a carrier, even on one structure.", "Much of the conduction-band bottom lies on Th, whose 5f levels r²SCAN+rVV10 misplaces, so the defect's levels are less sure than usual.", "No starting structure put a second hole into the first one's distortion, so a state with two may lie lower than any here, which would deepen its level or add one.", "The study in r²SCAN has these doubts, which the hybrid hasn't tested. With the Fermi level at the valence-band top, Sr on Rb's site and a distant vacancy of Sr together cost 1.8 eV less, so there this vacancy may turn into such a pair."], "on_the_method": {"known_error": "This sort of defect wasn't checked systematically, but donors' levels deeper than 0.1 eV were 0.4 eV from measured ones on average, and anion vacancies' 0.2 eV."}}, "run_times": {"this_property": ["Our DFT code, r²SCAN DFPT permittivity and Born charges with their ground state (8 atoms, 60 k-points, further k-points of its own for the field's response): 18 s on 16 vCPUs (Intel Xeon).", "Our DFT code, RPA@r²SCAN dielectric matrix at one q-point with its ground state (8 atoms, 2 k-points, 1,004 empty bands, 150 eV screening cutoff): 15 s on 16 vCPUs (Intel Xeon).", "Our DFT code, DD-RSH-CAM single point (8 atoms, 48 k-points): 75 s on 16 vCPUs (Intel Xeon).", "Our DFT code, DD-RSH-CAM's screened stand-in single point with band energies (8 atoms, 48 k-points, bands at 4 k-points): 2.2 min on 16 vCPUs (Intel Xeon).", "Our DFT code, r²SCAN single point, 2 runs (8 atoms): 8 s (36 k-points) and 12 s (168 k-points) on 4 vCPUs.", "Our DFT code, r²SCAN single point with band energies, 3 runs (8 atoms): from 12 s (36 k-points, bands at 30 k-points) to 15 s (36 k-points, bands at 108 k-points) on 4 vCPUs, summing to 40 s.", "Our DFT code, HSE06 single point with band energies (8 atoms, 48 k-points, bands at 4 k-points): 67 s on 16 vCPUs (Intel Xeon).", "Our DFT code, r²SCAN DFPT Γ-point phonons, permittivity and Born charges with their ground state (8 atoms, 60 k-points, further k-points of its own for the field's response): 36 s on 16 vCPUs (Intel Xeon).", "pydefect, finite-size charge corrections, 29 runs: 1 to 3 s each on 4 vCPUs (AMD EPYC), summing to 65 s.", "Its runs, timed or not, include those on the perfect crystal, and the semilocal search for the defect's structures."]}}